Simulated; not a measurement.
{"formula": "CoO2", "space_group": "C2/m", "property": "Bader charges", "method": {"name": "r²SCAN+U+rVV10 (U = 2.3 eV on Co), with Bader's analysis of the density", "program": "our DFT code", "known_error": "In our tests on over 100 crystals, our DFT code's and VASP's mean charges of an element differed by 0.01 e in the median, and by about 0.3 e at most, in perchlorates, where our DFT code's match a calculation with all the electrons."}, "notes": ["A Bader charge is not an oxidation state: in a salt it's usually smaller, and in an alloy it also counts how the atoms share the space.", "Our own script averages the atoms' charges, and gives any maximum of the density on a bond between two like atoms of a non-metal or metalloid to those atoms.", "The remaining notes are on the crystal's structure and ground state.", "In our tests on oxides, the gap in r²SCAN with a U missed measured ones by 0.5 eV on average, and was about as often too wide as too narrow.", "r²SCAN+U+rVV10 can choose the wrong magnetic order, or give one to a crystal that really has none."], "caution": "The crystal's structure or ground state is in some doubt; see the notes after the results.", "values": {"mean_charges_e": {"Co": 1.69, "O": -0.84}, "mean_basin_volumes_Å3": {"Co": 6.7, "O": 11.5}}, "structure": {"cell": {"a": 4.895, "b": 2.783, "c": 4.68, "beta": 111.01}, "sites": [["Co", "2a", 0, 0, 0], ["O", "4i", 0.2597, 0, 0.7871]], "relaxed_in": "r²SCAN+U+rVV10 (U = 2.3 eV on Co)", "starting_structure": "a calculated one from the Materials Project"}, "ground_state": {"method": "r²SCAN+U+rVV10", "program": "our DFT code", "energy_above_hull_meV_per_atom": 200, "magnetic_order": "antiferromagnetic"}, "notes_on_the_results": {"notes": ["The remaining notes are on the crystal's structure and ground state.", "The crystal's structure is within 0.1 Å of space group R-3m.", "The crystal's relaxation began in space group P-1 with 12 atoms in the primitive cell, and ended within 0.03 Å of the higher symmetry of space group C2/m.", "Another structure of this formula, one from our own calculations in space group Pnnm, lies 85 meV per atom below the crystal.", "Another structure of this formula, in space group C2/m, lies 52 meV per atom below the crystal."]}, "run_times": {"this_property": ["Our DFT code, r²SCAN+U+rVV10 single point with Bader charges (24 atoms, 196 k-points, spin-polarised): 1.8 min on 16 vCPUs (AMD EPYC)."]}}